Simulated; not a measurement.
{"material": "amorphous SiO₂/largely crystalline HfO₂ with an oxide layer of 75% Ca and 25% Sc", "family": "dipole layers between amorphous silica and largely crystalline hafnia", "design": {"dopant": "Ca", "codopant": "Sc", "share": 25}, "added_cations_1e14_per_cm2": {"Ca": 5.44, "Sc": 1.81}, "method": "Learned potentials made this structure. NEP89 quenched the two films, and PET-MAD relaxed them, and then, with every mass set to 25 u, melted the middle of the stack at 5000 K, held it at 3200 K for 4.5 ps, cooled it to 1400 K in 9 ps and then to 100 K, and relaxed it. r²SCAN at 500 eV (PAW, Γ point, dipole correction) then relaxed it for up to 12 steps, towards 0.12 eV/Å. Atoms tagged 0 stayed where the potentials put them, and those tagged 2 moved as one body. The undoped stacks' and crystalline oxides' values were calculated beforehand in the DFT code, with the same PAW files. A threshold shift is the vacuum step of a blank, which is the same stack with a layer of HfO₂, less this stack's.", "check_against_measurements": "This method missed its check: for six elements, differences between mean shifts were 0.32 V off, where 0.25 was allowed and predicting no change gives 0.44. That supports a large change's direction, and not its size. The other quantities are unchecked. No measured shift was compared for Ca. Measured with Sc alone, in other stacks: −0.05 V for a whole film of its oxide, with fixed charge taken out (Adachi et al., ECS Transactions 11(4), 157, 2007).", "limits": "There is no silicon channel, gate metal or fixed charge, and the layer was put at the interface by hand. The potentials have no explicit long-range electrostatics. PET-MAD's energies favour large dipoles more than r²SCAN's do, so it probably exaggerates differences between layers. The slab's free faces can set its gap. The melt's height is fixed by an assumed volume for each oxide, which the added thickness mostly repeats.", "note": "This is one small glass. Its step scatters from glass to glass by 0.6 to 1.2 V, depending on the layer, so only the mean of many is a prediction. A state's shares are as the DFT code divides it among the atoms, and another division would give other shares.", "zero_of_the_shifts": "The blank only adds HfO₂ to HfO₂, which should shift nothing, yet its vacuum step lies 0.26 ± 0.05 V from that of the stack with no layer, for an unknown cause. So the zero of these shifts is unsure by about that much, and those from the blank were mostly more negative than the measured ones.", "threshold_shift_of_all_cells_V": {"mean": -0.64, "standard_error": 0.078, "cells": 128, "mean_from_the_stack_with_no_layer": -0.376}, "r2SCAN": {"vacuum_step_hafnia_less_silica_eV": 0.241, "slab_gap_eV": 3.573, "highest_filled_state_shares": {"Si": 0.0, "O": 0.96, "Hf": 0.04, "Ca": 0.0, "Sc": 0.0}, "lowest_empty_state_shares": {"Si": 0.11, "O": 0.43, "Hf": 0.01, "Ca": 0.04, "Sc": 0.41}, "threshold_shift_V": -2.074, "largest_force_left_eV_per_angstrom": 0.062, "dopants": {"Ca": {"effective_coordination_number": 4.65, "oxygen_bond_angstrom": 2.341, "share_of_its_oxygens_on_Si": 0.72, "share_of_its_oxygens_on_Hf": 0.36}, "Sc": {"effective_coordination_number": 4.44, "oxygen_bond_angstrom": 2.056, "share_of_its_oxygens_on_Si": 0.89, "share_of_its_oxygens_on_Hf": 0.11}}, "Si_O_Si_bridges": 39, "oxygens_on_one_Si": 18, "O_O_bonds": 0}, "structure_from_the_learned_potentials": {"cell_angstrom": [10.5, 10.5, 29.0], "elements": "Si O O O O Si O Si O O O O O O O O Si O O O O Si Si O Si Si Si Si O O O O O O O O O Si O O O Si Si O O O Si O Si Si Si Si O O Si O O O O O O O Si Si O O Si Si O Si O O Hf O O O Hf O O Hf O Hf Hf Hf O O O Hf Hf Hf O O O O O O O O O O O Hf O Hf Hf O O O Hf Hf O Hf O Hf O O O O O Hf Hf O O O O O Hf O O O O Hf Hf O Hf O O O O O O O Hf Hf Ca Sc O Ca O O O O Ca O O O Ca Ca Ca Sc O", "tags": "11111001100110100000000001110111011111111100100110011011011010110000000121211111112121121212121212212222112111111121222221222111221221112222122211111111111111111", "positions_angstrom": [[1.629, 9.72, 11.604], [6.899, 4.828, 11.993], [6.269, 0.985, 18.029], [3.015, 8.967, 12.002], [4.357, 0.493, 10.477], [8.188, 0.898, 6.965], [1.486, 5.811, 5.316], [5.227, 1.596, 11.402], [3.425, 6.819, 13.664], [5.612, 6.841, 7.313], [10.018, 4.666, 8.576], [8.319, 3.537, 10.148], [3.934, 9.192, 15.579], [2.063, 1.444, 7.936], [8.56, 8.856, 10.638], [3.98, 1.221, 5.988], [5.26, 0.381, 6.558], [0.76, 6.857, 7.632], [5.217, 0.581, 8.159], [10.128, 4.132, 6.069], [8.543, 2.496, 7.292], [6.962, 6.324, 8.111], [1.515, 7.2, 6.226], [6.756, 0.891, 6.153], [4.861, 9.972, 9.267], [3.907, 7.638, 12.314], [9.336, 2.296, 10.474], [7.471, 3.222, 14.964], [9.312, 0.175, 5.991], [5.878, 2.802, 10.537], [9.004, 6.972, 12.501], [1.458, 5.838, 9.932], [3.102, 7.544, 6.439], [1.673, 10.445, 10.124], [8.616, 1.027, 11.098], [4.176, 2.209, 12.532], [6.273, 9.394, 9.931], [2.763, 5.296, 13.875], [3.195, 3.916, 10.355], [10.398, 1.78, 9.314], [6.532, 5.367, 9.403], [4.424, 2.794, 14.08], [1.259, 4.335, 6.03], [4.125, 8.691, 8.574], [0.48, 8.592, 11.656], [7.865, 5.227, 7.246], [2.407, 1.551, 6.306], [8.777, 9.593, 12.993], [4.623, 8.093, 16.548], [0.943, 5.465, 8.453], [9.067, 4.085, 7.325], [7.776, 9.14, 9.255], [8.385, 2.849, 13.681], [0.387, 9.993, 7.855], [9.42, 8.411, 12.033], [1.888, 4.922, 15.104], [1.448, 0.438, 5.61], [7.362, 4.818, 15.263], [4.202, 4.408, 13.921], [7.754, 7.709, 8.544], [10.31, 2.834, 11.698], [8.077, 10.421, 8.31], [6.819, 4.176, 10.536], [2.685, 5.298, 10.882], [0.643, 8.482, 5.673], [5.111, 9.277, 6.234], [0.287, 9.986, 6.232], [4.492, 8.036, 7.117], [2.027, 2.975, 5.572], [0.948, 0.635, 8.857], [1.867, 4.512, 7.533], [2.029, 4.979, 12.41], [8.464, 9.693, 22.145], [8.046, 2.372, 16.242], [4.583, 9.686, 23.631], [5.984, 2.72, 19.821], [10.21, 1.166, 19.664], [8.449, 4.538, 18.051], [0.735, 6.166, 20.008], [2.028, 6.243, 18.489], [3.724, 6.556, 11.106], [4.853, 8.027, 19.577], [0.63, 0.931, 23.242], [2.108, 9.694, 18.236], [7.349, 0.944, 21.862], [8.731, 6.142, 20.084], [8.789, 9.544, 19.938], [5.881, 0.939, 23.256], [7.022, 5.879, 17.446], [3.221, 6.177, 22.151], [3.467, 9.579, 19.945], [1.774, 9.679, 23.67], [8.717, 2.776, 20.032], [4.584, 6.18, 23.633], [3.282, 4.666, 18.028], [1.776, 6.176, 23.67], [0.613, 5.051, 17.765], [7.029, 6.192, 23.684], [1.779, 2.677, 23.669], [0.888, 7.98, 18.167], [4.634, 4.436, 21.668], [0.632, 7.929, 23.247], [4.63, 0.934, 21.67], [0.631, 4.429, 23.246], [7.394, 2.738, 18.401], [3.543, 0.67, 17.881], [4.587, 2.688, 23.625], [5.929, 2.57, 14.681], [9.411, 0.707, 16.299], [9.8, 7.746, 19.526], [8.024, 9.898, 16.268], [4.759, 0.991, 19.536], [5.508, 6.816, 16.04], [10.019, 4.531, 19.424], [9.876, 0.943, 21.658], [3.531, 2.654, 20.013], [9.881, 7.938, 21.663], [4.634, 7.928, 21.673], [9.834, 9.692, 23.616], [5.88, 4.439, 23.258], [8.467, 6.192, 22.151], [3.503, 6.273, 20.042], [7.352, 7.94, 21.865], [7.03, 2.69, 23.678], [7.026, 9.69, 23.675], [0.926, 10.143, 19.679], [4.656, 4.368, 19.431], [6.06, 9.647, 19.874], [2.103, 0.929, 21.854], [9.835, 6.187, 23.624], [0.62, 2.741, 18.999], [8.465, 2.693, 22.147], [3.22, 9.68, 22.152], [8.822, 0.961, 18.238], [7.459, 9.648, 18.302], [5.972, 4.121, 17.73], [9.878, 4.441, 21.662], [2.107, 7.927, 21.861], [7.351, 4.446, 21.867], [2.103, 4.428, 21.856], [8.206, 7.684, 18.056], [9.837, 2.689, 23.618], [5.882, 7.936, 23.26], [3.219, 2.68, 22.148], [6.03, 6.007, 13.836], [9.506, 1.245, 12.956], [3.424, 1.988, 15.044], [9.163, 4.76, 12.538], [0.828, 0.108, 16.894], [5.878, 6.311, 19.036], [1.331, 0.429, 12.612], [5.654, 8.851, 17.573], [1.991, 0.207, 14.859], [6.179, 0.692, 12.329], [10.417, 1.223, 14.687], [5.466, 8.056, 12.542], [1.879, 3.414, 16.9], [2.059, 2.442, 11.468], [5.116, 0.603, 16.191], [6.889, 9.47, 12.076], [3.475, 7.79, 17.771]]}, "structure_after_r2SCAN": {"cell_angstrom": [10.5, 10.5, 29.0], "elements": "Si O O O O Si O Si O O O O O O O O Si O O O O Si Si O Si Si Si Si O O O O O O O O O Si O O O Si Si O O O Si O Si Si Si Si O O Si O O O O O O O Si Si O O Si Si O Si O O Hf O O O Hf O O Hf O Hf Hf Hf O O O Hf Hf Hf O O O O O O O O O O O Hf O Hf Hf O O O Hf Hf O Hf O Hf O O O O O Hf Hf O O O O O Hf O O O O Hf Hf O Hf O O O O O O O Hf Hf Ca Sc O Ca O O O O Ca O O O Ca Ca Ca Sc O", "tags": "11111001100110100000000001110111011111111100100110011011011010110000000121211111112121121212121212212222112111111121222221222111221221112222122211111111111111111", "positions_angstrom": [[1.599, 9.712, 11.589], [6.919, 4.819, 11.952], [6.201, 1.02, 17.964], [2.979, 8.937, 11.955], [4.346, 0.478, 10.469], [8.188, 0.898, 6.965], [1.486, 5.811, 5.316], [5.196, 1.599, 11.391], [3.362, 6.807, 13.641], [5.612, 6.841, 7.313], [10.018, 4.666, 8.576], [8.249, 3.474, 10.013], [3.898, 9.174, 15.462], [2.063, 1.444, 7.936], [8.546, 8.827, 10.643], [3.98, 1.221, 5.988], [5.26, 0.381, 6.558], [0.76, 6.857, 7.632], [5.217, 0.581, 8.159], [10.128, 4.132, 6.069], [8.543, 2.496, 7.292], [6.962, 6.324, 8.111], [1.515, 7.2, 6.226], [6.756, 0.891, 6.153], [4.861, 9.972, 9.267], [3.864, 7.62, 12.297], [9.297, 2.299, 10.44], [7.384, 3.191, 14.902], [9.312, 0.175, 5.991], [5.826, 2.817, 10.532], [8.952, 6.972, 12.549], [1.464, 5.859, 9.916], [3.102, 7.544, 6.439], [1.652, 10.381, 10.091], [8.604, 0.988, 11.01], [4.134, 2.193, 12.514], [6.273, 9.393, 9.917], [2.701, 5.288, 13.85], [3.131, 3.882, 10.335], [10.425, 1.797, 9.324], [6.512, 5.37, 9.385], [4.347, 2.79, 14.058], [1.259, 4.335, 6.03], [4.125, 8.691, 8.574], [0.438, 8.598, 11.709], [7.865, 5.227, 7.246], [2.407, 1.551, 6.306], [8.712, 9.597, 12.979], [4.584, 8.105, 16.468], [0.943, 5.465, 8.453], [9.067, 4.085, 7.325], [7.783, 9.139, 9.262], [8.25, 2.747, 13.611], [0.387, 9.993, 7.855], [9.377, 8.397, 12.058], [1.795, 4.896, 15.046], [1.448, 0.438, 5.61], [7.375, 4.799, 15.078], [4.14, 4.404, 13.879], [7.754, 7.709, 8.544], [10.197, 2.869, 11.697], [8.077, 10.421, 8.31], [6.81, 4.162, 10.502], [2.665, 5.278, 10.866], [0.643, 8.482, 5.673], [5.111, 9.277, 6.234], [0.287, 9.986, 6.232], [4.492, 8.036, 7.117], [2.027, 2.975, 5.572], [0.948, 0.635, 8.857], [1.867, 4.512, 7.533], [1.989, 4.966, 12.377], [8.412, 9.723, 22.061], [7.979, 2.393, 16.187], [4.531, 9.716, 23.547], [5.929, 2.758, 19.747], [10.144, 1.172, 19.593], [8.414, 4.566, 17.96], [0.683, 6.185, 19.918], [1.978, 6.253, 18.403], [3.721, 6.515, 11.102], [4.797, 8.063, 19.513], [0.577, 0.962, 23.158], [2.042, 9.704, 18.18], [7.297, 0.974, 21.778], [8.674, 6.178, 19.978], [8.743, 9.583, 19.854], [5.828, 0.969, 23.172], [7.0, 5.948, 17.446], [3.169, 6.207, 22.067], [3.41, 9.606, 19.848], [1.722, 9.709, 23.585], [8.669, 2.806, 19.941], [4.531, 6.211, 23.549], [3.258, 4.696, 17.929], [1.723, 6.206, 23.586], [0.583, 5.034, 17.693], [6.976, 6.223, 23.599], [1.726, 2.708, 23.585], [0.845, 7.993, 18.08], [4.581, 4.467, 21.584], [0.579, 7.96, 23.162], [4.577, 0.964, 21.586], [0.578, 4.459, 23.161], [7.331, 2.774, 18.332], [3.471, 0.692, 17.789], [4.534, 2.719, 23.54], [5.839, 2.556, 14.672], [9.354, 0.736, 16.239], [9.762, 7.776, 19.458], [7.967, 9.942, 16.173], [4.686, 1.037, 19.455], [5.499, 6.833, 15.984], [9.972, 4.547, 19.346], [9.824, 0.974, 21.574], [3.471, 2.684, 19.903], [9.828, 7.968, 21.578], [4.581, 7.959, 21.589], [9.781, 9.723, 23.532], [5.828, 4.469, 23.174], [8.414, 6.223, 22.067], [3.45, 6.296, 19.948], [7.299, 7.971, 21.781], [6.977, 2.72, 23.594], [6.974, 9.72, 23.591], [0.861, 10.145, 19.612], [4.606, 4.407, 19.355], [6.019, 9.658, 19.794], [2.05, 0.959, 21.77], [9.782, 6.217, 23.54], [0.57, 2.737, 18.926], [8.412, 2.724, 22.063], [3.167, 9.71, 22.068], [8.752, 0.976, 18.162], [7.405, 9.69, 18.238], [5.939, 4.182, 17.666], [9.826, 4.471, 21.578], [2.055, 7.958, 21.777], [7.299, 4.476, 21.783], [2.051, 4.459, 21.772], [8.166, 7.736, 17.969], [9.785, 2.719, 23.534], [5.83, 7.966, 23.176], [3.167, 2.711, 22.063], [5.972, 6.004, 13.804], [9.386, 1.217, 12.919], [3.327, 1.999, 15.0], [9.084, 4.764, 12.754], [0.77, 0.136, 16.834], [5.85, 6.359, 19.003], [1.331, 0.447, 12.567], [5.594, 8.909, 17.472], [1.929, 0.199, 14.82], [6.173, 0.699, 12.301], [10.357, 1.223, 14.604], [5.42, 8.038, 12.519], [1.856, 3.354, 16.92], [1.957, 2.502, 11.557], [5.052, 0.58, 16.145], [6.838, 9.453, 12.066], [3.436, 7.793, 17.672]]}, "run_times": ["melt and quench of 2 cells with the learned potential PET-MAD, 64 runs (161 atoms): 2,062 to 7,058 s each on 4 vCPUs (AMD EPYC, Intel Xeon).", "r²SCAN relaxation, 128 runs (161 atoms): 92 to 856 s each on 16 vCPUs (AMD EPYC, Intel Xeon).", "HSE06 single point, 4 runs (161 atoms): 427 to 442 s each on 16 vCPUs (AMD EPYC)."]}